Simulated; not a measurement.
{"formula": "SrMoF6", "space_group": "P312", "property": "band gap", "method": {"name": "HSE06, without phonons or spin–orbit coupling", "program": "dft", "known_error": "In our one test on a magnet of a 4d or 5d metal HSE06's gap was about 2 eV wider than the measured one, and in 44 magnetic insulators of 3d metals it missed by 0.7 eV on average."}, "notes": ["An atomic sphere holds only a third to three quarters of a 4d or 5d ion's spin.", "Coordinates of k are in the reciprocal axes of the conventional cell.", "The remaining notes are on the crystal's structure and ground state.", "The gap in r²SCAN+U may be too narrow, but a U on Mo or W can also open a gap in a crystal that is really a metal.", "r²SCAN+U can choose the wrong magnetic order, or give one to a crystal that really has none."], "caution": "The crystal's structure or ground state is in some doubt; see the notes after the results.", "values": {"band_gap_eV": 2.29, "gap_type": "direct", "valence_top_at": "M", "conduction_bottom_at": "M", "least_direct_gap_eV": 2.29, "sizes_of_the_largest_moments_within_atomic_spheres_μB": {"Mo": 1.12}}, "structure": {"cell": {"a": 5.389, "c": 5.37}, "sites": [["Sr", "1a", 0, 0, 0], ["Mo", "1d", "1/3", "2/3", 0.5], ["F", "6l", 0.0452, 0.3754, 0.2775]], "relaxed_in": "r²SCAN+U (U = 2.7 eV on Mo)", "starting_structure": "a calculated one from the Alexandria database"}, "ground_state": {"method": "r²SCAN+U", "program": "dft", "energy_above_hull_meV_per_atom": 17, "band_gap_eV": 1.93, "magnetic_order": "ferromagnetic", "kind_of_order_is_decided_in_this_method": false}, "notes_on_the_results": {"notes": ["Both edges belong to the majority spin.", "The conduction bands are as low at a point near k = (0.25, 0.25, 0), to within 0.01 eV.", "The remaining notes are on the crystal's structure and ground state.", "The crystal lies 17 meV per atom above another structure of this formula, one built by analogy with a form of SrCrF₆, in space group P-1.", "The magnetic order is undecided, since the lowest states are too close to rank with confidence.", "The gap depends on the order: in r²SCAN+U and on the same k-points, another state, with opposed spins and no net moment, has a gap that is 0.11 eV wider."]}, "run_times": {"this_property": ["HSE06 single point with band energies, 2 runs (8 atoms, 4×4×4 k-mesh, bands at 1 k-point, spin-polarised): 21 to 22 s each on 16 vCPUs (AMD EPYC).", "PBEsol+U single point, 2 runs (8 atoms, 3×3×3 k-mesh, spin-polarised): 4 to 5 s each on 4 vCPUs (AMD EPYC).", "PBEsol+U search for the lowest filling of the orbitals (8 atoms, 3×3×3 k-mesh, spin-polarised, light settings): 12 s on 4 vCPUs (AMD EPYC).", "Together these used 13 vCPU-minutes."]}}